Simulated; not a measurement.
{"formula": "La4Ag3Au", "space_group": "Pm", "property": "relaxed structure and formation energy", "method": {"name": "r²SCAN", "program": "dft", "known_error": "On alloys and other crystals with few anions or none in our tests, it missed measured formation enthalpies by 0.05 eV per atom and volumes by 1.5% on average. Its competing phases and elements may have used any of our builds. Put on one zero, their energies agreed within 0.13 meV per atom in nine of ten, but about one magnetic run in fifty ended in another state."}, "notes": ["A learned potential took the relaxation's first steps, and DFT finished it. No distortion of lower symmetry was looked for, except any that an order of spins or orbitals brings, so the crystal may be unstable against one.", "The values with spin–orbit coupling rest on a further run, with no atom moved. All the others leave it out.", "The hull is built from a list of measured and predicted phases of these elements, in the same method. Most of those were relaxed by a learned potential and then loosely by DFT, which in a few left the potential's cell as it was.", "In our tests the cohesive energies of 22 transition metals missed by 0.4 eV per atom on average, and a compound carries its elements' errors in proportion.", "The states at the Fermi level are averaged over about 0.1 eV.", "A label such as La1 counts that element's sites, in the structure's order.", "The formation energy is relative to double hcp La, fcc Ag and fcc Au.", "Our list of phases has no other structure of this formula, so none was compared."], "structure": {"cell": {"a": 5.964, "b": 4.941, "c": 7.703, "beta": 89.96}, "sites": [["La", "1a", 0, 0, 0], ["La", "1a", 0.2136, 0, 0.5105], ["La", "1b", 0.4825, 0.5, 0.136], ["La", "1b", 0.7199, 0.5, 0.6434], ["Ag", "1a", 0.5011, 0, 0.8601], ["Ag", "1a", 0.7164, 0, 0.3558], ["Ag", "1b", 0.98, 0.5, 0.2838], ["Au", "1b", 0.2181, 0.5, 0.7803]], "relaxed_in": "r²SCAN", "before_relaxation": {"source": "a calculated one from the Open Quantum Materials Database", "space_group": "Pm", "cell": {"a": 6.067, "b": 4.903, "c": 7.575, "beta": 90.05}, "sites": [["La", "1a", 0, 0, 0], ["La", "1a", 0.2231, 0, 0.5087], ["La", "1b", 0.4877, 0.5, 0.143], ["La", "1b", 0.7247, 0.5, 0.6489], ["Ag", "1a", 0.502, 0, 0.8667], ["Ag", "1a", 0.7231, 0, 0.3628], ["Ag", "1b", 0.989, 0.5, 0.2844], ["Au", "1b", 0.2203, 0.5, 0.7818]]}}, "values": {"formation_energy_eV_per_atom": -0.427, "energy_above_hull_meV_per_atom": 0, "cohesive_energy_eV_per_atom": 3.9, "band_gap_eV": 0.0, "states_at_fermi_level_per_eV_per_atom": 0.65, "unenhanced_sommerfeld_coefficient_mJ_per_K2_per_mol_of_atoms": 1.53, "density_g_per_cm3": 7.87, "volume_Å3_per_atom": 28.37, "magnetic_order": "none", "formation_energy_with_spin_orbit_eV_per_atom": -0.437, "band_gap_with_spin_orbit_eV": 0.0, "states_at_fermi_level_with_spin_orbit_per_eV_per_atom": 0.65, "dimensions_of_bonding": 3, "is_polar": true, "nearest_neighbours_Å": {"Ag–Ag": 2.98, "Ag–Au": 3.05, "La–Au": 3.15, "La–Ag": 3.17}, "neighbours": {"La1 and La2": "5 Ag at 3.17 to 3.33 Å, 2 Au at 3.23 to 3.26 Å and 8 La at 3.94 to 4.13 Å", "La3": "1 Au at 3.16 Å, 6 Ag at 3.18 to 3.30 Å and 8 La at 3.94 to 4.16 Å", "La4": "2 Au at 3.15 and 3.17 Å, 5 Ag (1 at 3.17, 2 at 3.25 and 2 at 3.32 Å) and 8 La at 3.98 to 4.16 Å", "Ag1": "2 Au at 3.05 Å and 7 La at 3.17 to 3.26 Å", "Ag2 and Ag3": "2 Ag at 2.98 Å and 7 La at 3.17 to 3.33 Å", "Au": "2 Ag at 3.05 Å and 7 La at 3.15 to 3.26 Å"}, "lowest_mixture_of_other_formulas": [{"formula": "La2AgAu", "space_group": "P2_1/m", "share_of_atoms": 0.5, "formation_energy_eV_per_atom": -0.585, "structure_is_from": "OQMD"}, {"formula": "LaAg", "space_group": "Pnma", "share_of_atoms": 0.5, "formation_energy_eV_per_atom": -0.268, "structure_is_by_analogy": true}], "energy_above_that_mixture_meV_per_atom": 0}, "notes_on_the_results": {"notes": ["The relaxed crystal is itself among the listed phases, one from OQMD.", "No lower state came from starting with parallel or opposed spins. The first, coarse run had moments, which died in the relaxation."]}, "run_times": {"relaxation_and_ground_state": ["The learned potential PET-MAD, first guess at the structure, which DFT may not use (8 atoms): 14 s on 4 vCPUs (AMD EPYC).", "r²SCAN single point, 12 runs (8 atoms): from 21 s (144 k-points, light settings) to 88 s (144 k-points, spin-polarised, light settings) on 4 vCPUs, summing to 11 min.", "r²SCAN single point (8 atoms, 400 k-points): 18 s on 16 vCPUs (AMD EPYC).", "r²SCAN relaxation, 2 runs (8 atoms, 160 k-points, spin-polarised, 7 steps): 84 to 98 s each on 16 vCPUs (AMD EPYC).", "r²SCAN single point with band energies (8 atoms, 200 k-points, bands at 274 k-points): 23 s on 16 vCPUs (AMD EPYC).", "r²SCAN single point with density of states (8 atoms, 90 k-points, 720-point k-mesh for the density of states): 18 s on 16 vCPUs (AMD EPYC).", "r²SCAN+SOC single point with density of states (8 atoms, 90 k-points, 720-point k-mesh for the density of states): 76 s on 16 vCPUs (AMD EPYC).", "Together these used 2.2 vCPU-hours."]}}